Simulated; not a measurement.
{"formula": "La6CO3N2", "space_group": "C2/m", "property": "band gap", "method": {"name": "HSE06, without phonons or spin–orbit coupling", "program": "dft", "known_error": "In our tests HSE06 closed several narrow gaps, of up to 0.3 eV, and an optical one of 0.75 eV. A zero can also be false where the real crystal has a lower symmetry."}, "notes": ["The calculation keeps the crystal's symmetry, so it could miss a gap that needs orbitals or charges to order, or atoms to pair."], "values": {"band_gap_eV": 0.0}, "structure": {"cell": {"a": 16.209, "b": 3.732, "c": 7.429, "beta": 103.05}, "sites": [["La", "4i", 0.1658, 0, 0.0855], ["La", "4i", 0.168, 0, 0.5799], ["La", "4i", 0.4991, 0, 0.7505], ["C", "2a", 0, 0, 0], ["O", "2c", 0, 0, 0.5], ["O", "4i", 0.3343, 0, 0.1705], ["N", "4i", 0.3296, 0, 0.6612]], "relaxed_in": "r²SCAN", "starting_structure": "a calculated one from the Alexandria database"}, "ground_state": {"method": "r²SCAN", "program": "dft", "energy_above_hull_meV_per_atom": 12, "band_gap_eV": 0.0, "magnetic_order": "none"}, "run_times": {"this_property": ["HSE06 single point with band energies (12 atoms, 80 k-points, bands at 11 k-points): 33 s on 16 vCPUs (AMD EPYC)."]}}